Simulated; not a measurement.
{"material": "A free film of monoclinic (P2₁/c) ZrO2 with (-101) faces, 8 layers of cations thick, at its crystal's own lattice, with 1 × (H2O taken up) on each face of the cell", "series": ["A free film of monoclinic (P2₁/c) ZrO2 with (-101) faces, 8 layers of cations thick, at its crystal's own lattice, with both faces ended alike. What changes is the ending.", "A free film of a compound in the phase monoclinic (P2₁/c) with (-101) faces, 8 layers of cations thick, at its crystal's own lattice, with 1 × (H2O taken up) on each face of the cell. What changes is the compound.", "A free film of ZrO2 with faces that come from the fluorite cube's {110}, 8 layers of cations thick, at its crystal's own lattice, with 1 × (H2O taken up) on each face of the cell. What changes is the phase and its face.", "A free film of monoclinic (P2₁/c) ZrO2 with (-101) faces, 8 layers of cations thick, at its crystal's own lattice, with n × (H2O taken up) on each face of the cell. What changes is the number n."], "method": "Plane-wave PAW DFT in VASP 6.6.1, with static nuclei and a 600 eV cutoff, on a neutral periodic film of Zr16O34H4 with 14 Å of vacuum and a dipole correction. It was cut from the crystal's r²SCAN+rVV10 structure (indexed on a cell of 5.130, 5.234 and 5.291 Å at 90.0°, 99.1° and 90.0°), with a face of 5.234 × 6.760 Å at 90.0°. Energies are on a 2×1 k-mesh that is shifted off Γ. Levels are on a 2×2 one with Γ, which can miss a band's edge, and so are HSE06's energies, as differences from r²SCAN+rVV10's. One-shot HSE06 is HSE06's energy and levels on r²SCAN+rVV10's orbitals, without self-consistency. There is no vibrational energy, substrate or electrode. The learned potential PET-MAD, with an electrostatic term of ours, relaxed 453 arrangements of a face on 1 cut of the crystal, with the inside held, and then 44 whole films. With its steps, r²SCAN+rVV10 relaxed 3 structures, and this is the lowest that keeps the phase. The others ended +0.03 and +0.06 eV from it. No larger cell was searched, and no other phase unless the film fell into it. Every atom was free, with no symmetry. The other functionals' values are single points on that structure and on its crystal's. By our own marks, a film keeps its phase if at most a twentieth of its middle layers' bonds break, as few are new, and as vectors they lie within 0.42 Å of the crystal's on average. A bond that moves by over 1.2 Å counts as broken.", "known_errors": ["r²SCAN+rVV10's adsorption energies of water, with no vibrations, against 10 heats measured on oxides' powders: 39% off on average (our mark is 25%), and 10 are too large in size; the changes between them are 59% off (mark 50%), and 26 of 33 go the right way. This missed our marks.", "r²SCAN+rVV10's adsorption energies of water and ammonia, with no vibrations, against 6 from thermal desorption off single faces of TiO2 and MgO: 24% off on average (our mark is 25%), and 5 are too large in size; the changes between them are 40% off (mark 50%), and 6 of 6 go the right way. This met our marks.", "r²SCAN+rVV10's surface energies with water, against 7 measured on powders: 62% off on average (our mark is 25%), and 0 are too large in size; the changes between them are 92% off (mark 50%), and 13 of 17 go the right way. This missed our marks.", "The crystals' ionisation energies in HSE06, one-shot or self-consistent, against 9 from photoemission on oxides and GaN: 7% off on average (our mark is 10%), and 3 are too large in size; the changes between them are 71% off (mark 50%), and 24 of 27 go the right way. This missed our marks.", "A search with twice the effort, from another seed, found a lower form, by over 0.02 J/m², in 3 of 34 films with an ending or moved ions that keep their phase. The largest gain was 0.09 J/m², or 8% of their mean surface energy.", "The records give the forms so found, but a film with no such start may have missed as much.", "With hydrogen on the faces, the levels depend on which of several nearly tied arrangements is lowest. In 33 of our first 94 watered films with several forms, those within 0.1 eV of each other differed by over 0.5 eV in the vacuum's step, and by up to 1.9 eV, or 30% of an ionisation energy.", "In PBEsol, Quantum ESPRESSO's energies for each area differ from VASP's by 1.1% on average, in 82 of our bare films.", "On average over the 319 of our bare ZrO2 films that had both, one-shot HSE06 differs from self-consistent HSE06 by 0.2% in the energy for each area, +0.05 eV (+0.6%) in the ionisation energy and +0.12 eV (+2.4%) in the gap."], "thickness_at_the_crystal's_density_nm": 1.59, "r²SCAN+rVV10_phase": "Of the 78 bonds that its middle has as cut, it has broken 0, and it has made 0 new. As vectors they lie 0.08 Å from the crystal's. The coordination there is 6.7. So it keeps its phase.", "energies": {"about": "The film's energy over that of its crystal and the gases, for the area of its two faces, so it's their mean. The cell takes up 2 H2O, as free molecules at 0 K.", "surface_energy_J_per_m2": {"r²SCAN+rVV10": 0.869, "r²SCAN": 0.676, "PBEsol": 0.641, "LDA": 0.748, "one-shot HSE06": 0.593, "spread_as_percent_of_the_main_value": 32}, "the_compound's_usual_phase": "monoclinic (P2₁/c)", "the_film's_energy_over_that_phase's_crystal_and_the_gases_meV_per_cation": {"r²SCAN+rVV10": 239.9, "r²SCAN": 186.5, "PBEsol": 176.9, "LDA": 206.5, "one-shot HSE06": 163.7}, "coverage": "2.83 × (H2O taken up) per nm²", "energy_of_the_change_from_the_bare_film_eV": {"for": "each (H2O taken up)", "r²SCAN+rVV10": -1.734, "r²SCAN": -1.744, "PBEsol": -1.547, "LDA": -1.697, "one-shot HSE06": -1.71, "methods_agree_on_the_sign": "yes"}}, "r²SCAN+rVV10_stress": {"about": "The film's stress beyond its crystal's, as the mean of its two faces. It's positive where a face would shrink, and x is along the cell's first axis.", "surface_stress_N_per_m": {"xx": 0.66, "yy": 2.03, "xy": 0.01}}, "levels_eV": {"the_top's_vacuum_over_the_bottom's": {"r²SCAN+rVV10": 0.0, "r²SCAN": 0.0, "PBEsol": 0.0, "LDA": 0.0}, "about_the_edges": "Against the vacuum beside each face. The film's own edges are its last filled and first empty levels, wherever in the film they lie. The crystal's edges are those of the bulk, placed by the mean potential at the middle layers' cations, so they leave out surface states and confinement.", "the_film's_own_edges": {"r²SCAN+rVV10": {"top": {"ionisation_energy": 6.99, "electron_affinity": 2.73}, "bottom": {"ionisation_energy": 6.98, "electron_affinity": 2.72}, "gap": 4.26}, "one-shot HSE06": {"top": {"ionisation_energy": 7.74, "electron_affinity": 2.28}, "bottom": {"ionisation_energy": 7.73, "electron_affinity": 2.27}, "gap": 5.46}}, "the_crystal's_edges": {"r²SCAN+rVV10": {"top": {"ionisation_energy": 6.99, "electron_affinity": 2.85}, "bottom": {"ionisation_energy": 6.99, "electron_affinity": 2.84}, "gap": 4.14}, "one-shot HSE06": {"top": {"ionisation_energy": 7.73, "electron_affinity": 2.41}, "bottom": {"ionisation_energy": 7.72, "electron_affinity": 2.41}, "gap": 5.31}}, "change_in_the_crystal's_ionisation_energy_from_the_bare_film_as_the_faces'_mean": {"r²SCAN+rVV10": 0.32, "one-shot HSE06": 0.31, "methods_agree_on_the_sign": "yes"}}, "r²SCAN+rVV10_structure": {"about": "Coordinations are Hoppe's effective ones, with their weighted bond lengths. An anion's charge is Bader's, with its hydrogens'. A face's anions are those down to 1.2 Å under its outer layer of cations.", "space_group_within_0.05_A": "P2_1", "its_cut_leaves_two_like_faces": true, "the_crystal": {"coordination": 6.7, "bond_A": 2.143, "bader_charge_e": 2.67, "anions": ["4 O on 3 cations at 2.10 Å, -1.31 e", "4 O on 4 cations at 2.21 Å, -1.36 e"]}, "layers_of_cations_from_the_top": {"coordination": [5.7, 6.7, 6.7, 6.7, 6.7, 6.7, 6.7, 5.7], "bond_A": [2.101, 2.143, 2.144, 2.143, 2.143, 2.144, 2.143, 2.101], "bader_charge_e": [2.65, 2.67, 2.67, 2.67, 2.67, 2.67, 2.67, 2.65]}, "spacings_between_them_A": [1.869, 2.058, 1.994, 1.985, 1.993, 2.059, 1.869], "their_changes_from_the_crystal's_percent": [-5.7, 3.8, 0.6, 0.1, 0.5, 3.9, -5.7], "each_face's_anions_and_any_foreign_ones_inside": {"top": ["4 O on 3 cations at 2.11 Å, -1.32 e", "1 OH on 1 cation at 1.98 Å, -0.65 e", "1 OH on 2 cations at 2.20 Å, -0.69 e"], "bottom": ["4 O on 3 cations at 2.11 Å, -1.32 e", "1 OH on 1 cation at 1.98 Å, -0.65 e", "1 OH on 2 cations at 2.20 Å, -0.69 e"]}, "cell_A": [[5.234, 0.0, 0.0], [0.0, 6.76, 0.0], [0.0, 0.0, 33.0]], "fractional_positions": {"H": "0.8375 0.2626 0.7884; 0.8054 0.7835 0.7684; 0.3051 0.7384 0.2319; 0.3415 0.2593 0.2116", "O": "0.9101 0.1414 0.7786; 0.9055 0.7923 0.7441; 0.7653 0.3871 0.7131; 0.2414 0.3343 0.7075; 0.2020 0.8881 0.6907; 0.6848 0.0576 0.6784; 0.7518 0.6486 0.6554; 0.2643 0.5787 0.6461; 0.3214 0.1540 0.6270; 0.8278 0.3253 0.6177; 0.7552 0.9059 0.5942; 0.2411 0.8374 0.5873; 0.1684 0.4173 0.5639; 0.6671 0.5832 0.5568; 0.7409 0.1667 0.5340; 0.2550 0.0960 0.5269; 0.3287 0.6785 0.5034; 0.8288 0.8435 0.4967; 0.7551 0.4262 0.4733; 0.2411 0.3553 0.4662; 0.1672 0.9389 0.4434; 0.6688 0.1048 0.4363; 0.7413 0.6847 0.4129; 0.2556 0.6162 0.4060; 0.3281 0.1968 0.3826; 0.8219 0.3681 0.3732; 0.7647 0.9434 0.3541; 0.2523 0.8735 0.3448; 0.1849 0.4644 0.3218; 0.7022 0.6338 0.3095; 0.7420 0.1877 0.2927; 0.2660 0.1350 0.2872; 0.4052 0.7295 0.2562; 0.4124 0.3808 0.2216", "Zr": "0.9703 0.1080 0.7196; 0.0322 0.5952 0.6996; 0.5401 0.3494 0.6620; 0.4577 0.8710 0.6438; 0.9567 0.6115 0.5978; 0.0392 0.1297 0.5834; 0.5392 0.8731 0.5384; 0.4566 0.3887 0.5219; 0.9567 0.1334 0.4783; 0.0392 0.6490 0.4618; 0.5396 0.3925 0.4168; 0.4570 0.9106 0.4025; 0.9582 0.6511 0.3563; 0.0405 0.1728 0.3382; 0.5327 0.9267 0.3006; 0.4710 0.4137 0.2806"}}, "run_times": ["a crystal's r²SCAN+rVV10 relaxation in VASP, with steps from PET-MAD (12 atoms): 274 s on 16 vCPUs (AMD EPYC).", "a search of the faces with the learned potential PET-MAD, 5 runs (48 to 54 atoms): 136 to 373 s each on 16 vCPUs (AMD EPYC, Intel Xeon).", "a film's r²SCAN+rVV10 relaxation in VASP, with steps from PET-MAD, 4 runs (48 to 54 atoms): 575 to 1,374 s each on 16 vCPUs (AMD EPYC, Intel Xeon).", "relaxations with the learned potential PET-MAD, 2 runs (48 to 54 atoms): 37 to 42 s each on 8 vCPUs (AMD EPYC).", "a film's single points in VASP, in r²SCAN+rVV10, r²SCAN, PBEsol and the LDA, with Bader's charges by critic2, 2 runs (48 to 54 atoms): 662 to 757 s each on 16 vCPUs (AMD EPYC, Intel Xeon).", "a film's one-shot HSE06 single point in VASP, after one in r²SCAN+rVV10, 2 runs (48 to 54 atoms): 820 to 1,056 s each on 16 vCPUs (AMD EPYC).", "a crystal's single points in VASP, in r²SCAN+rVV10, r²SCAN, PBEsol and the LDA, with Bader's charges by critic2 (12 atoms): 153 s on 8 vCPUs (AMD EPYC).", "a crystal's one-shot HSE06 single point in VASP, after one in r²SCAN+rVV10, 2 runs (12 atoms): 177 to 197 s each on 8 vCPUs (AMD EPYC).", "a crystal's single points in VASP, in r²SCAN+rVV10, r²SCAN, PBEsol and the LDA, with Bader's charges by critic2 (12 atoms): 179 s on 16 vCPUs (AMD EPYC).", "a film's HSE06 single point in VASP, after one in r²SCAN+rVV10 (48 atoms): 4,230 s on 32 vCPUs (Intel Xeon).", "a crystal's HSE06 single point in VASP, after one in r²SCAN+rVV10 (12 atoms): 1,122 s on 16 vCPUs (AMD EPYC).", "a molecule's r²SCAN+rVV10 relaxation in VASP, and its single points in the other functionals (3 atoms): 457 s on 16 vCPUs (AMD EPYC)."]}